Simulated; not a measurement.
{"formula": "Sr5W3O14", "space_group": "Cc", "property": "surface energy and band edges", "of": {"face": "(1 1 0)", "terminations": ["O, with Sr2O (out of Sr3O2) at 0.42 Å and O at 1.06 Å beneath it as cut", "O, with SrO (out of Sr3O2) at 0.43 Å, Sr at 0.62 Å and O at 1.05 Å beneath it as cut"]}, "method": {"name": "r²SCAN on a slab", "program": "dft"}, "notes": ["The cut isn't flat, but goes round some atoms.", "The slab's two sides differ, so its energy and stress are their means, and any pair of numbers is in the order of the terminations.", "The slab is bare and stoichiometric. A learned potential (PET-OMat) chose its cut and starting positions, from which r²SCAN relaxed it, with its middle held.", "The values leave out spin–orbit coupling.", "The remaining notes are on the crystal's structure and ground state.", "The crystal's structure is within 0.1 Å of space group Aea2.", "The gap in r²SCAN is typically 20 to 30% too narrow, by our tests."], "caution": "Some of these results are doubtful; see the notes after them.", "values": {"mean_surface_energy_J_per_m2": null, "ionisation_energy_eV": null, "electron_affinity_eV": null}, "structure": {"cell": {"a": 10.821, "b": 10.727, "c": 10.876, "beta": 89.99}, "sites": [["Sr", "4a", 0, 0.0003, 0], ["Sr", "4a", -0.0001, 0.5004, 0.0533], ["Sr", "4a", 0.0041, 0.2516, 0.278], ["Sr", "4a", 0.2417, 0.2637, 0.5362], ["Sr", "4a", 0.241, 0.2364, 0.0174], ["W", "4a", 0.2428, 0.4916, 0.7743], ["W", "4a", 0.2428, 0.0086, 0.779], ["W", "4a", 0.484, 0.25, 0.2766], ["O", "4a", 0.0111, 0.2049, 0.6122], ["O", "4a", 0.011, 0.2952, 0.941], ["O", "4a", 0.1266, 0.1275, 0.8214], ["O", "4a", 0.1267, 0.3724, 0.7321], ["O", "4a", 0.1522, 0.431, 0.4026], ["O", "4a", 0.1528, 0.0682, 0.1505], ["O", "4a", 0.1703, 0.3878, 0.168], ["O", "4a", 0.1709, 0.1121, 0.3854], ["O", "4a", 0.336, 0.39, 0.8854], ["O", "4a", 0.3364, 0.1103, 0.6681], ["O", "4a", 0.3531, 0.4316, 0.6521], ["O", "4a", 0.3535, 0.0695, 0.9011], ["O", "4a", 0.3748, 0.1286, 0.2324], ["O", "4a", 0.3746, 0.3712, 0.3209]], "relaxed_in": "r²SCAN", "starting_structure": "a calculated one from the Materials Project", "slab": {"atoms": 88, "thickness_A": 15.2, "surface_cell": {"a": 7.62, "b": 10.88, "gamma": 90.0}}}, "ground_state": {"method": "r²SCAN", "program": "dft", "energy_above_hull_meV_per_atom": 68, "magnetic_order": "none"}, "notes_on_the_results": {"notes": ["More than 3.5 Å below the face, neighbouring atoms move 0.6 Å against each other as the slab relaxes, so it may no longer be a piece of this crystal. So its figures are unreliable, and none is given as a value.", "The cut breaks 12.1 Sr–O (2.41 to 3.16 Å) and 4.8 W–O (1.82 to 2.08 Å) bonds per nm², besides 2.4 Sr–O (3.23 Å) contacts, for the two new faces together."], "on_the_method": {"known_error": "None applies, since it gives no value."}}, "run_times": {"this_property": ["The learned potential PET-OMat, first guess at the structure, which DFT may not use (44 atoms): 13 s on 4 vCPUs (Intel Xeon).", "The learned potential PET-OMat, screening and relaxations of candidate slabs, 5 runs: from 4.3 min (at most 128 atoms, 1 face) to 23 min (at most 200 atoms, 7 faces) on 16 vCPUs (AMD EPYC), summing to 51 min.", "r²SCAN single point, 22 runs: from 13 s (44 atoms, 4 k-points, cell with vacuum) to 21 min (132 atoms, 40 k-points, cell with vacuum) on 16 vCPUs, summing to 1.7 h.", "r²SCAN single point (44 atoms, 20 k-points): 71 s on 4 vCPUs (Intel Xeon 6975P-C).", "r²SCAN single point (44 atoms, 440 k-points): 6.2 min on 16 vCPUs (AMD EPYC).", "r²SCAN relaxation in a fixed cell, 6 runs (cell with vacuum): from 49 s (44 atoms, 9 k-points, 8 steps) to 4.9 min (88 atoms, 20 k-points, 6 steps) on 16 vCPUs, summing to 12 min.", "r²SCAN single point with band energies, 4 runs: from 15 s (44 atoms, 16 k-points, bands at 1 k-point) to 3.1 min (88 atoms, 9 k-points, bands at 20 k-points, cell with vacuum) on 16 vCPUs (Intel Xeon), summing to 6.3 min.", "HSE06 single point with band energies (44 atoms, 18 k-points, bands at 1 k-point): 64 s on 32 vCPUs (Intel Xeon).", "HSE06 single point, 2 runs (44 atoms, 4 k-points, cell with vacuum): 53 to 54 s each on 16 vCPUs (Intel Xeon).", "Together these used 49 vCPU-hours.", "These runs were for 7 cuts of its faces together."]}}